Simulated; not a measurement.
{"formula": "Tl2YNpO6", "space_group": "Fm-3m", "property": "spin–orbit splittings at the band edges", "method": {"name": "r²SCAN with spin–orbit coupling", "program": "dft", "known_error": "In our tests on 11 semiconductors with no atom heavier than tellurium, r²SCAN's split-off energies were typically 5% under the measured ones (in Carrier and Wei, arXiv:cond-mat/0403409), while its gaps are usually too narrow, and its spin splittings have had only one test against measurement (Sakano et al., arXiv:1205.3005)."}, "notes": ["The bands, and so the gap, were made self-consistent with spin–orbit coupling, with no atom moved.", "The crystal has an inversion, which with time reversal keeps every level twofold, so no band's spins are split.", "The remaining notes are on the crystal's structure and ground state.", "The ground state's two gaps alone don't show whether spin–orbit coupling has inverted the bands.", "Where empty 5f levels set the gap, that in r²SCAN can be far narrower than a hybrid functional's, and we haven't tested it against measurement.", "With spin–orbit coupling a gap in r²SCAN is usually too narrow, unless the bands are inverted, so it needn't be nearer the real one than the gap without."], "caution": "Some of these results are doubtful; see the notes after them.", "structure": {"cell": {"a": 8.594}, "sites": [["Tl", "8c", 0.25, 0.25, 0.25], ["Y", "4a", 0, 0, 0], ["Np", "4b", 0.5, 0.5, 0.5], ["O", "24e", 0.2646, 0, 0]], "relaxed_in": "r²SCAN", "starting_structure": "a calculated one from the Alexandria database"}, "values": {"r²SCAN_gap_without_the_coupling_eV": 0.34, "r²SCAN_gap_with_the_coupling_eV": 0.2, "valence_top_at": "X", "conduction_bottom_at": "X", "valence_spin_splitting_meV": 0, "valence_spin_splitting_coefficient_α_eV_Å": 0, "conduction_spin_splitting_meV": 0, "conduction_spin_splitting_coefficient_α_eV_Å": 0}, "ground_state": {"method": "r²SCAN", "program": "dft", "energy_above_hull_meV_per_atom": 86, "magnetic_order": "none"}, "notes_on_the_results": {"notes": ["In so narrow a gap the coupling may have inverted the bands, which this calculation doesn't check.", "Without the coupling, neither edge is a threefold level that lies clear of the other bands, so no split-off energy is given."]}, "run_times": {"this_property": ["r²SCAN+SOC single point with band energies (10 atoms, 5×5×5 k-mesh, with a search for the band edges over many further k-points): 16 s on 16 vCPUs (AMD EPYC)."]}}